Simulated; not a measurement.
{"formula": "GaP3O9", "space_group": "P2_1/c", "property": "effective masses", "method": {"name": "r²SCAN without spin–orbit coupling or phonons, as the bare bands' conductivity masses, averaged over each edge's carriers at 300 K", "program": "The DFT code and BoltzTraP2 26.3.1", "known_error": "We have no test on bands as narrow as its holes', whose masses depend strongly on the functional, and whose real carriers often hop as small polarons, while in our tests the electrons' masses of 12 semiconductors were 8% off HSE06's."}, "notes": ["A carrier's mass is the harmonic mean over directions.", "The distance to the next band is the least at one k-point, among the states within 0.1 eV of the edge.", "Coordinates of k are in the reciprocal axes of the conventional cell.", "The remaining notes are on the crystal's structure and ground state.", "The gap in r²SCAN is typically 20 to 30% too narrow, by our tests."], "values": {"electron_mass_mₑ": 0.56, "electron_masses_by_direction_mₑ": {"at 18° from [10−1]": 0.53, "along [101]": 0.56, "along b": 0.59}, "electron_density_of_states_mass_mₑ": 0.56, "effective_density_of_conduction_states_at_300_K_per_cm3": 1e+19, "conduction_bottom_at": "Γ", "distance_to_the_next_conduction_band_eV": 0.4, "hole_mass_mₑ": 8.2, "hole_masses_by_direction_mₑ": {"at 4° from c": 5.4, "along b": 7.9, "at 4° from the normal to the bc plane": 18}, "hole_density_of_states_mass_mₑ": 8.7, "effective_density_of_valence_states_at_300_K_per_cm3": 6.4e+20, "valence_top_at": "near k = (0.15, 0, 0.1)", "distance_to_the_next_valence_band_eV": 0.0}, "structure": {"cell": {"a": 6.204, "b": 15.243, "c": 8.303, "beta": 105.77}, "sites": [["Ga", "4e", 0.1179, 0.1377, 0.3779], ["P", "4e", 0.149, 0.0444, 0.7208], ["P", "4e", 0.2043, 0.1615, 0.0171], ["P", "4e", 0.413, 0.613, 0.207], ["O", "4e", 0.055, 0.0111, 0.34], ["O", "4e", 0.0635, 0.1535, 0.1356], ["O", "4e", 0.1609, 0.0748, 0.9057], ["O", "4e", 0.1745, 0.1221, 0.6188], ["O", "4e", 0.1801, 0.2385, 0.9052], ["O", "4e", 0.1967, 0.6599, 0.1425], ["O", "4e", 0.3702, 0.5142, 0.2545], ["O", "4e", 0.432, 0.1123, 0.4016], ["O", "4e", 0.4641, 0.1531, 0.1141]], "relaxed_in": "r²SCAN", "starting_structure": "a calculated one from the Materials Cloud three-dimensional crystals database, as copied in the data set Massive Atomic Diversity"}, "ground_state": {"method": "r²SCAN", "program": "dft", "energy_above_hull_meV_per_atom": 0, "magnetic_order": "none"}, "notes_on_the_results": {"notes": ["The valence band comes within 0.02 eV of its top at Γ too."]}, "run_times": {"this_property": ["r²SCAN single point with band energies, 7 runs (52 atoms, 12 k-points): from 9 s (bands at 1 k-point) to 1.7 min (bands at 320 k-points) on 16 vCPUs (AMD EPYC), summing to 8.2 min.", "BoltzTraP2, band interpolation and Boltzmann transport (52 atoms, 14 bands, 472 irreducible k-points): 29 s on 4 vCPUs (AMD EPYC).", "Together these used 2.2 vCPU-hours."]}}